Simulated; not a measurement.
{"formula": "NiPt3Cu12", "space_group": "P4/mmm", "property": "orbital make-up of the electronic states", "method": {"name": "r²SCAN, with Löwdin's projections of the states", "program": "our DFT code", "known_error": "In our tests on 61 crystals, our DFT code and VASP agreed within 0.05 eV on a centre and 1 point on a share nine times in ten, but another choice of orbitals often changes a share by 10 to 60% of itself, and typically moves a centre by 0.1 eV, or by 0.3 for an early metal's d and 0.7 for a metal's p."}, "notes": ["Our DFT code projects the states on free atoms' orbitals, made orthogonal by Löwdin's method, and our own script averages over energy, so counts and shares are approximate.", "A shell's centre is the mean energy of the middle 80% of its filled states, over all its element's atoms, and its marks are the means around their 10% and 90% points. Its count includes its share of the bonds, so a formally empty shell has one too.", "Energies are from the Fermi level, and states are counted down to −12 eV. A shell may have gaps between its marks, so its centre is a mean and needn't be a level. Weight in a distant band can pull a mark far out, and the centre too.", "Densities of states are of both spins, and are converged to about 5%, except beside narrow peaks and in dips. Those at the Fermi level are averaged over about 0.1 eV, so beside a steep edge they take in its tail.", "These states are calculated without spin–orbit coupling, which would split Pt 5d."], "caution": "Some of these results are doubtful; see the notes after them.", "structure": {"cell": {"a": 3.666, "c": 14.487}, "sites": [["Ni", "1a", 0, 0, 0], ["Pt", "1b", 0, 0, 0.5], ["Pt", "2g", 0, 0, 0.2442], ["Cu", "1c", 0.5, 0.5, 0], ["Cu", "1d", 0.5, 0.5, 0.5], ["Cu", "2h", 0.5, 0.5, 0.2438], ["Cu", "4i", 0, 0.5, 0.1164], ["Cu", "4i", 0, 0.5, 0.3721]], "relaxed_in": "r²SCAN", "starting_structure": "a calculated one from the Alexandria database"}, "values": {"filled_shells": {"Ni 3d": {"electrons_per_atom": 9.0, "centre_eV": -1.18, "lower_mark_eV": -3.4, "upper_mark_eV": -0.4}, "Pt 5d": {"electrons_per_atom": 9.3, "centre_eV": -3.17, "lower_mark_eV": -5.3, "upper_mark_eV": -0.9}, "Cu 3d": {"electrons_per_atom": 9.8, "centre_eV": -2.57, "lower_mark_eV": -4.3, "upper_mark_eV": -1.1}}, "states_at_the_fermi_level_per_eV_per_atom": 0.44, "mean_states_per_eV_per_atom_in_ranges_from_the_fermi_level": {"−1.5 to 0 eV": 1.61, "−0.3 to 0 eV": 0.62, "0 to 0.3 eV": 0.31, "0 to 1.5 eV": 0.24}, "shares_at_the_fermi_level_percent": {"Cu 3d": 34, "Pt 5d": 12, "Ni 3d": 11, "the rest": 43}, "states_at_the_fermi_level_per_eV_per_atom_of_its_element": {"Ni 3d": 0.79, "Pt 5d": 0.28, "Cu 3d": 0.2}}, "ground_state": {"method": "r²SCAN", "program": "our DFT code", "energy_above_hull_meV_per_atom": 16, "magnetic_order": "none"}, "notes_on_the_results": {"notes": ["Within 1.5 eV of the Fermi level the density of states, per eV and atom and averaged over about 0.1 eV, is highest (2.83) at −1.40 eV. Within 1.5 eV of the Fermi level it is lowest (0.18) at +0.85 eV.", "The rest of the states lies in shells that aren't named, such as most elements' outer s, or in no orbital, as between the atoms. At the Fermi level it is so large that the named shells are a poor description. Most metals' empty p shells aren't projected on, so their neighbours' counts and shares take in part of that weight."]}, "run_times": {"this_property": ["Our DFT code, r²SCAN single point with density of states (16 atoms, 300 k-points, 1,620-point k-mesh for the density of states): 74 s on 16 vCPUs (Intel Xeon)."]}}